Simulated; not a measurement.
{"formula": "CeIrAlH2", "space_group": "P6_3/mmc", "property": "orbital make-up of the electronic states", "method": {"name": "r²SCAN, with Löwdin's projections of the states", "program": "our DFT code", "known_error": "In our tests on 61 crystals, our DFT code and VASP agreed within 0.05 eV on a centre and 1 point on a share nine times in ten, but another choice of orbitals often changes a share by 10 to 60% of itself, and typically moves a centre by 0.1 eV, or by 0.3 for an early metal's d and 0.7 for a metal's p."}, "notes": ["Our DFT code projects the states on free atoms' orbitals, made orthogonal by Löwdin's method, and our own script averages over energy, so counts and shares are approximate.", "A shell's centre is the mean energy of the middle 80% of its filled states, over all its element's atoms, and its marks are the means around their 10% and 90% points. Its count includes its share of the bonds, so a formally empty shell has one too.", "Energies are from the Fermi level, and states are counted down to −12 eV, or −17 for Ce 5d and Al 3p. A shell may have gaps between its marks, so its centre is a mean and needn't be a level. Weight in a distant band can pull a mark far out, and the centre too.", "Densities of states are of both spins, and are converged to about 5%, except beside narrow peaks and in dips. Those at the Fermi level are averaged over about 0.1 eV, so beside a steep edge they take in its tail.", "The rest of the states lies in shells that aren't named, such as most elements' outer s, or in no orbital, as between the atoms. Most metals' empty p shells aren't projected on, so their neighbours' counts and shares take in part of that weight.", "The d shell of Ce is wide enough to take in part of the neighbours' states, so its weight in the filled states and at the Fermi level can be too high.", "These states are calculated without spin–orbit coupling, which would split Ce 4f and Ir 5d.", "The remaining notes are on the crystal's structure and ground state.", "r²SCAN leaves the 4f electron of trivalent Ce at the Fermi level, which can make an insulator a metal. A partly filled 4f shell has several states in r²SCAN, and a calculation can end in one that is up to 0.1 eV per atom above the lowest.", "r²SCAN can give a metal moments that are too large, or that the real one lacks, and can choose the wrong order."], "caution": "The crystal's structure or ground state is in some doubt; see the notes after the results.", "structure": {"cell": {"a": 4.392, "c": 8.348}, "sites": [["Ce", "2a", 0, 0, 0], ["Ir", "2c", "1/3", "2/3", 0.25], ["Al", "2d", "1/3", "2/3", 0.75], ["H", "4f", "1/3", "2/3", 0.0484]], "relaxed_in": "r²SCAN", "starting_structure": "a calculated one from the Open Quantum Materials Database"}, "values": {"filled_shells": {"Ce 5d": {"electrons_per_atom": 2.1, "centre_eV": -3.41, "lower_mark_eV": -6.9, "upper_mark_eV": -0.3}, "Ce 4f": {"electrons_per_atom": 1.2, "centre_eV": -0.44, "lower_mark_eV": -2.4, "upper_mark_eV": -0.2}, "Ir 5d": {"electrons_per_atom": 8.0, "centre_eV": -3.2, "lower_mark_eV": -5.6, "upper_mark_eV": -1.9}, "Al 3p": {"electrons_per_atom": 1.9, "centre_eV": -2.68, "lower_mark_eV": -5.9, "upper_mark_eV": -0.3}, "H 1s": {"electrons_per_atom": 1.1, "centre_eV": -5.97, "lower_mark_eV": -8.2, "upper_mark_eV": -3.6}}, "states_at_the_fermi_level_per_eV_per_atom": 0.42, "mean_states_per_eV_per_atom_in_ranges_from_the_fermi_level": {"−1.5 to 0 eV": 0.42, "−0.3 to 0 eV": 0.74, "0 to 0.3 eV": 0.45, "0 to 1.5 eV": 1.08}, "shares_at_the_fermi_level_percent": {"Ce 5d": 33, "Ce 4f": 25, "Al 3p": 24, "Ir 5d": 11, "H 1s": 1, "the rest": 7}, "states_at_the_fermi_level_per_eV_per_atom_of_its_element": {"Ce 5d": 0.69, "Ce 4f": 0.52, "Ir 5d": 0.23, "Al 3p": 0.5, "H 1s": 0.007}}, "ground_state": {"method": "r²SCAN", "program": "our DFT code", "energy_above_hull_meV_per_atom": 76, "magnetic_order": "antiferromagnetic", "kind_of_order_is_decided_in_this_method": false}, "notes_on_the_results": {"notes": ["Within 1.5 eV of the Fermi level the density of states, per eV and atom and averaged over about 0.1 eV, is highest (3.74) at the upper end of that range. Within 1.5 eV of the Fermi level it is lowest (0.17) at −1.15 eV.", "The remaining notes are on the crystal's structure and ground state.", "The magnetic order is undecided, since the states that were compared may fill their orbitals differently."]}, "run_times": {"this_property": ["Our DFT code, r²SCAN single point with density of states (20 atoms, 200 k-points, 1,080-point k-mesh for the density of states, spin-polarised): 54 s on 16 vCPUs (AMD EPYC)."]}}